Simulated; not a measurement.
{"formula": "Ba2La3Si7", "space_group": "P-62m", "property": "surface energy and work function", "of": {"face": "(1 0 -1 0)", "termination": "Si, with Ba at 0.55 Å beneath it as cut"}, "method": {"name": "r²SCAN on a slab", "program": "dft", "known_error": "In our r²SCAN tests, work functions were 0.2 eV too low on average and up to 0.7 (37 faces of 16 crystals), and five elements' mean surface energies within 21% of measurement; compounds' are untested."}, "notes": ["The surface stress is rough: in our test on one face of a metal, it went from 0.8 to 1.9 N/m with the mesh and the thickness.", "The cut breaks 15.5 Ba–Si (3.49 to 3.52 Å), 10.3 Ba–La (4.11 Å) and 5.2 La–Si (3.21 Å) bonds per nm², for the two new faces together.", "The slab is bare and stoichiometric. A learned potential (PET-OMat) chose its cut and starting positions, from which r²SCAN relaxed it. A reconstruction may have been missed, and no other thickness was tried."], "values": {"surface_energy_J_per_m2": 0.83, "work_function_eV": 3.13, "tensile_surface_stress_averaged_over_directions_N_per_m": 0.3, "outer_atoms_move_out_from_slab_middle_A": {"Si": -0.23}}, "structure": {"cell": {"a": 9.318, "c": 4.158}, "sites": [["Ba", "2c", "1/3", "2/3", 0], ["La", "3g", 0.253, 0, 0.5], ["Si", "1a", 0, 0, 0], ["Si", "3f", 0.7383, 0, 0], ["Si", "3g", 0.5978, 0, 0.5]], "relaxed_in": "r²SCAN", "starting_structure": "a calculated one, made by putting other elements into a structure from the Materials Project or the Crystallography Open Database and relaxing it with the learned potential PET-OMat", "slab": {"atoms": 24, "thickness_A": 16.1, "surface_cell": {"a": 4.16, "b": 9.32, "gamma": 90.0}}}, "ground_state": {"method": "r²SCAN", "program": "dft", "energy_above_hull_meV_per_atom": 14, "magnetic_order": "none"}, "run_times": {"this_property": ["The learned potential PET-OMat, first guess at the structure, which DFT may not use (12 atoms): 5 s on 4 vCPUs (AMD EPYC).", "The learned potential PET-OMat, screening and relaxations of candidate slabs, 3 runs (at most 112 atoms): from 29 s (1 face) to 3.1 min (11 faces) on 16 vCPUs, summing to 5.0 min.", "r²SCAN relaxation in a fixed cell, 4 runs (cell with vacuum): from 30 s (36 atoms, 16 k-points, 6 steps) to 3.3 min (36 atoms, 27 k-points, 6 steps) on 16 vCPUs (Intel Xeon), summing to 6.5 min.", "r²SCAN single point, 6 runs: from 18 s (12 atoms, 702 k-points) to 94 s (36 atoms, 52 k-points, cell with vacuum) on 16 vCPUs, summing to 4.6 min.", "r²SCAN single point (12 atoms, 576 k-points): 58 s on 4 vCPUs (Intel Xeon).", "Together these used 4.3 vCPU-hours.", "These runs were for 4 cuts of its faces together."]}}